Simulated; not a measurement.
{"series": "Ga adatoms on faces of Au", "what_changes": "the face", "about": "These values are gathered from the members' own records, and the series may have further members that aren't given here. A pair of members is compared in the methods that have both. The methods disagree on it if two put it in opposite orders, each by more than any stated margin, and it's otherwise too close to tell if one is within that margin. Signs are counted likewise. A percentage is null where the mean size is within the margin. Agreement between methods doesn't show that they're right.", "quantities": [{"quantity": "barrier for hopping, in the easiest direction, in eV", "methods_and_checks": ["Plane-wave PAW in the DFT code. Sites and paths were searched on a learned potential that was corrected to each member's first method, and were converged in every semilocal one, while any hybrid's values are single points. A barrier for hopping is the highest saddle on the lowest route that was found from the adatom's lowest site to a copy of it, less that site's energy. On flat faces, mostly of metals, r²SCAN+rVV10's barriers have a median error of 26% against 87 measurements, which misses our mark of 20%."], "members": [{"member": "Au(100)", "r²SCAN+rVV10": 0.587, "PBEsol": 0.637, "RPBE": 0.413}, {"member": "Au(111)", "note": "Its own record lists a doubt.", "r²SCAN+rVV10": 0.09, "PBEsol": 0.098, "RPBE": 0.053}], "agreement": {"margin": 0.02, "all methods": {"on_each_member's_sign": {"agree": 2, "disagree": 0}, "on_each_pair's_order": {"agree": 1, "disagree": 0}}, "PBEsol against r²SCAN+rVV10": {"on_each_member's_sign": {"agree": 2, "disagree": 0}, "on_each_pair's_order": {"agree": 1, "disagree": 0}, "mean_difference": 0.029, "mean_absolute_difference_as_percent_of_the_mean_size": 8.6, "mean_absolute_difference_in_changes_between_members_as_percent_of_their_mean_size": 8.5}, "RPBE against r²SCAN+rVV10": {"on_each_member's_sign": {"agree": 2, "disagree": 0}, "on_each_pair's_order": {"agree": 1, "disagree": 0}, "mean_difference": -0.105, "mean_absolute_difference_as_percent_of_the_mean_size": 31.2, "mean_absolute_difference_in_changes_between_members_as_percent_of_their_mean_size": 27.6}}}, {"quantity": "adsorption energy, in eV", "methods_and_checks": ["Plane-wave PAW in the DFT code. Sites and paths were searched on a learned potential that was corrected to each member's first method, and were converged in every semilocal one, while any hybrid's values are single points. An adsorption energy is from the clean slab and the free atom, and is negative where the atom binds. Against 26 measured adsorption energies of metal atoms, nearly all on metals, r²SCAN+rVV10's median error is 26% (0.53 eV; always guessing the measured median gives 15%), and it binds too strongly in 21. That misses our mark of 10%."], "members": [{"member": "Au(100)", "r²SCAN+rVV10": -3.768, "PBEsol": -3.878, "RPBE": -2.9}, {"member": "Au(111)", "note": "Its own record lists a doubt.", "r²SCAN+rVV10": -3.037, "PBEsol": -3.165, "RPBE": -2.34}], "agreement": {"margin": 0.02, "all methods": {"on_each_member's_sign": {"agree": 2, "disagree": 0}, "on_each_pair's_order": {"agree": 1, "disagree": 0}}, "PBEsol against r²SCAN+rVV10": {"on_each_member's_sign": {"agree": 2, "disagree": 0}, "on_each_pair's_order": {"agree": 1, "disagree": 0}, "mean_difference": -0.119, "mean_absolute_difference_as_percent_of_the_mean_size": 3.5, "mean_absolute_difference_in_changes_between_members_as_percent_of_their_mean_size": 2.5}, "RPBE against r²SCAN+rVV10": {"on_each_member's_sign": {"agree": 2, "disagree": 0}, "on_each_pair's_order": {"agree": 1, "disagree": 0}, "mean_difference": 0.782, "mean_absolute_difference_as_percent_of_the_mean_size": 23.0, "mean_absolute_difference_in_changes_between_members_as_percent_of_their_mean_size": 23.4}}}]}